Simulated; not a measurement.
{"formula": "Hg6As2Br2Cl", "space_group": "P-1", "property": "relaxed structure and formation energy", "method": {"name": "r²SCAN+rVV10", "program": "dft"}, "notes": ["The values with spin–orbit coupling rest on a further run, with no atom moved. All the others leave it out.", "The hull is built from a list of measured and predicted phases of these elements, in the same method. Most of those were relaxed by a learned potential and then loosely by DFT, which in a few left the potential's cell as it was.", "The states at the Fermi level are averaged over about 0.1 eV.", "A label such as Hg1 counts that element's sites, in the structure's order.", "Our list of phases has no other structure of this formula, so none was compared."], "caution": "Some of these results are doubtful; see the notes after them.", "structure": {"cell": {"a": 4.59, "b": 8.295, "c": 9.182, "alpha": 119.37, "beta": 91.45, "gamma": 98.1}, "sites": [["Hg", "2i", 0.2273, 0.6178, 0.3869], ["Hg", "2i", 0.2241, 0.2641, 0.3522], ["Hg", "2i", 0.7461, 0.7882, 0.1471], ["As", "2i", 0.1574, 0.9428, 0.3842], ["Br", "2i", 0.324, 0.6202, 0.905], ["Cl", "1a", 0, 0, 0]], "relaxed_in": "r²SCAN+rVV10", "before_relaxation": {"source": "a calculated one from the Alexandria database", "space_group": "P-1", "cell": {"a": 5.737, "b": 8.248, "c": 9.011, "alpha": 114.09, "beta": 101.03, "gamma": 97.98}, "sites": [["Hg", "2i", 0.2052, 0.6076, 0.4219], ["Hg", "2i", 0.2118, 0.2505, 0.3726], ["Hg", "2i", 0.3234, 0.7943, 0.124], ["As", "2i", 0.2764, 0.9476, 0.4216], ["Br", "2i", 0.3722, 0.5937, 0.8359], ["Cl", "1a", 0, 0, 0]]}}, "values": {"formation_energy_eV_per_atom": -0.237, "energy_above_hull_meV_per_atom": 95, "cohesive_energy_eV_per_atom": 1.59, "band_gap_eV": 0.0, "states_at_fermi_level_per_eV_per_atom": 0.1, "unenhanced_sommerfeld_coefficient_mJ_per_K2_per_mol_of_atoms": 0.24, "density_g_per_cm3": 8.58, "volume_Å3_per_atom": 27.26, "magnetic_order": "none", "formation_energy_with_spin_orbit_eV_per_atom": -0.23, "band_gap_with_spin_orbit_eV": 0.0, "states_at_fermi_level_with_spin_orbit_per_eV_per_atom": 0.1, "dimensions_of_bonding": 3, "is_polar": false, "nearest_neighbours_Å": {"As–As": 2.46, "Hg–As": 2.51, "Hg–Br": 2.57, "Hg–Hg": 2.79, "Hg–Cl": 2.85}, "neighbours": {"Hg1": "1 As at 2.77 Å, 3 Hg (1 at 2.79, 1 at 3.08 and 1 at 3.12 Å) and 2 Br at 3.25 and 3.40 Å", "Hg2": "3 Hg (1 at 2.79, 1 at 3.08 and 1 at 3.12 Å), 1 As at 2.80 Å and 1 Cl at 2.93 Å", "Hg3": "1 As at 2.51 Å, 2 Br at 2.57 and 3.15 Å and 1 Cl at 2.85 Å [HgAsBr₂Cl, with angles of 80 to 178°; 1 more Br at 3.50 Å]", "As": "1 As at 2.46 Å and 3 Hg (1 at 2.51, 1 at 2.77 and 1 at 2.80 Å)", "Br": "6 Hg (1 at 2.57 and 5 at 3.15 to 3.57 Å)", "Cl": "4 Hg (2 at 2.85 and 2 at 2.93 Å)"}, "lowest_mixture_of_other_formulas": [{"formula": "Hg15As8Br12", "space_group": "P2_1/c", "share_of_atoms": 0.53, "formation_energy_eV_per_atom": -0.362, "structure_is_by_analogy": true}, {"formula": "Hg15As8Cl12", "space_group": "P2_1/c", "share_of_atoms": 0.265, "formation_energy_eV_per_atom": -0.526, "structure_is_from": "the Materials Project"}, {"formula": "Hg", "share_of_atoms": 0.204}], "energy_above_that_mixture_meV_per_atom": 95}, "notes_on_the_results": {"notes": ["DFT reaches this structure both by itself and after a learned potential has taken the relaxation's first steps. No distortion of lower symmetry was looked for, except any that an order of spins or orbitals brings, so the crystal may be unstable against one.", "The crystal's relaxation moved far from the starting structure.", "Through its 1 As and 2 Br, Hg1 shares an edge with 1 Hg, and corners with 6 Hg (Hg–Br/As–Hg 72 to 175°). Through its 1 As and 1 Cl, Hg2 shares an edge with 1 Hg, and corners with 3 Hg (Hg–Cl/As–Hg 99 to 180°). Through its 1 As, 2 Br and 1 Cl, Hg3 shares edges with 3 Hg, and corners with 5 Hg (Hg–Br/Cl–Hg 72 to 180°).", "The formation energy is relative to solid Hg, grey As, solid Br₂ and Cl₂ molecules.", "No lower state came from starting with parallel spins."], "on_the_method": {"known_error": "On compounds with a large volume per atom in our tests, it missed measured formation enthalpies by 0.06 eV per atom and volumes by 1.7% on average. Its competing phases and elements may have used any of our builds. Put on one zero, their energies agreed within 0.13 meV per atom in nine of ten, but about one magnetic run in fifty ended in another state."}}, "run_times": {"relaxation_and_ground_state": ["The learned potential PET-MAD, first guess at the structure, which DFT may not use (11 atoms): 15 s on 4 vCPUs (AMD EPYC).", "r²SCAN+rVV10 single point, 5 runs (11 atoms): from 10 s (112 k-points, light settings) to 18 s (112 k-points, spin-polarised, light settings) on 16 vCPUs (Intel Xeon), summing to 72 s.", "r²SCAN+rVV10 relaxation, 8 runs (11 atoms): from 14 s (54 k-points, 2 steps) to 62 s (324 k-points, 5 steps) on 16 vCPUs (Intel Xeon), summing to 5.9 min.", "r²SCAN+rVV10 single point with band energies (11 atoms, 180 k-points, bands at 388 k-points): 51 s on 16 vCPUs (Intel Xeon).", "r²SCAN+rVV10 single point with density of states (11 atoms, 72 k-points, 576-point k-mesh for the density of states): 41 s on 16 vCPUs (Intel Xeon).", "r²SCAN+rVV10+SOC single point with density of states (11 atoms, 72 k-points, 576-point k-mesh for the density of states): 2.2 min on 16 vCPUs (Intel Xeon).", "Together these used 2.9 vCPU-hours."]}}